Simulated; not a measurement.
{"formula": "Na2TlYF8", "space_group": "Pmmm", "property": "refractive index and optical absorption", "method": {"name": "r²SCAN by independent particles, moved to HSE06's gap, without excitons, local fields, phonons or spin–orbit coupling", "program": "dft", "known_error": "In our tests on 54 crystals with direct gaps over 1.2 eV, it missed the refractive index measured below the gap by 3% on average, while Abbe numbers were about a quarter too high, and absorption near the edge was often only half the measured."}, "notes": ["If p, d or f levels of Tl form a band edge, spin–orbit coupling mixes them, which can brighten a weak or forbidden transition, though not one that parity forbids.", "The onsets rest on HSE06's gap, which is too narrow in such halides, and leave out excitons, which lower a real edge and so take back part of that error. In our tests on five, that gap lay from 1.5 eV under the measured edge of absorption to 0.3 above it.", "The remaining notes are on the crystal's structure and ground state.", "The gap of a halide in r²SCAN is typically 25 to 35% too narrow, by our tests."], "values": {"refractive_index_at_long_wavelengths": 1.54, "electronic_permittivity": 2.36, "refractive_index_at_589_nm": 1.55, "refractive_index_at_589_nm_by_polarisation": {"along a": 1.56, "along b": 1.54, "along c": 1.56}, "birefringence_at_long_wavelengths": 0.021, "birefringence_at_589_nm": 0.022, "abbe_number": 49, "onset_of_direct_absorption_at_1_per_μm_eV": 5.53, "onset_above_band_gap_eV": 0.54, "onset_of_direct_absorption_at_10_per_μm_eV": 5.71, "direct_absorption_at_589_nm_per_μm": 0, "efficiency_of_an_ideal_solar_cell_0.5_μm_thick_by_direct_absorption_percent": 0.0}, "structure": {"cell": {"a": 3.77, "b": 5.456, "c": 7.575}, "sites": [["Na", "2q", 0, 0, 0.2479], ["Tl", "1f", 0.5, 0.5, 0], ["Y", "1h", 0.5, 0.5, 0.5], ["F", "2m", 0, 0.2648, 0], ["F", "2n", 0, 0.2666, 0.5], ["F", "4v", 0.5, 0.2669, 0.2497]], "relaxed_in": "r²SCAN", "starting_structure": "a calculated one from the Alexandria database"}, "ground_state": {"method": "r²SCAN", "program": "dft", "energy_above_hull_meV_per_atom": 10, "magnetic_order": "none"}, "notes_on_the_results": {"notes": ["Every transition is moved up by 1.32 eV, which makes the least direct gap 5.10 eV, as in HSE06. The band gap in HSE06 is 4.98 eV, and without phonons nothing is absorbed between the two.", "The transition across r²SCAN's least direct gap, at Γ, is forbidden or nearly so: its Kane energy 2|p|²/m is under 0.01 eV. The first transition at that point whose mean Kane energy is 1 eV or more lies 0.44 eV higher.", "Direct absorption that is under 1 per μm, but can still matter in a thick piece, begins at the least direct gap of 5.10 eV.", "The polarisations' onsets lie close together: their spread, from where one reaches 1 per μm to where all do, is 0.02 eV.", "Up to 12 eV, the mean ε₂, smoothed by 0.1 eV, has peaks of 1.5 at 6.1 eV, 1.4 at 8.1 eV and 2.1 at 11.8 eV."]}, "run_times": {"this_property": ["HSE06 single point (12 atoms, 32 k-points): 5 s on 16 vCPUs (AMD EPYC).", "r²SCAN single point with independent-particle optics (12 atoms, 108 k-points, 89 bands, k·p interpolation between the k-points): 47 s on 4 vCPUs (AMD EPYC).", "r²SCAN single point with independent-particle optics (12 atoms, 108 k-points, 1 k-point for the optics, 26 empty bands): 10 s on 4 vCPUs (AMD EPYC).", "Together these used 5.1 vCPU-minutes."]}}